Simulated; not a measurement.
{"formula": "BSeCl", "space_group": "C2/m", "property": "orbital make-up of the electronic states", "method": {"name": "r²SCAN+rVV10, with Löwdin's projections of the states", "program": "our DFT code", "known_error": "In our tests on 61 crystals, our DFT code and VASP agreed within 0.05 eV on a centre and 1 point on a share nine times in ten, but another choice of orbitals often changes a share by 10 to 60% of itself, and typically moves a centre by 0.1 eV, or by 0.3 for an early metal's d and 0.7 for a metal's p."}, "notes": ["Our DFT code projects the states on free atoms' orbitals, made orthogonal by Löwdin's method, and our own script averages over energy, so counts and shares are approximate.", "A shell's centre is the mean energy of the middle 80% of its filled states, over all its element's atoms, and its marks are the means around their 10% and 90% points. Its count includes its share of the bonds, so a formally empty shell has one too.", "Energies are from the valence-band top, and states are counted down to −17 eV. A shell may have gaps between its marks, so its centre is a mean and needn't be a level. Weight in a distant band can pull a mark far out, and the centre too.", "The shares of the highest filled and the lowest empty state are means over any states that are degenerate with them. Those within 0.3 eV can differ, since a flatter band nearby can outweigh that state.", "The rest of the states lies in shells that aren't named, such as most elements' outer s, or in no orbital, as between the atoms.", "These states are calculated without spin–orbit coupling, which would split Se 4p.", "The remaining notes are on the crystal's structure and ground state.", "The gap in r²SCAN+rVV10 is typically 20 to 30% too narrow, by our tests."], "caution": "The crystal's structure or ground state is in some doubt; see the notes after the results.", "structure": {"cell": {"a": 13.092, "b": 3.207, "c": 7.407, "beta": 112.9}, "sites": [["B", "4i", 0.1418, 0, 0.2414], ["Se", "4i", 0.2763, 0, 0.779], ["Cl", "4i", -0.0167, 0, 0.7312]], "relaxed_in": "r²SCAN+rVV10", "starting_structure": "a calculated one from the Alexandria database"}, "values": {"filled_shells": {"B 2p": {"electrons_per_atom": 2.2, "centre_eV": null, "lower_mark_eV": null, "upper_mark_eV": -1.7}, "Se 4p": {"electrons_per_atom": 4.2, "centre_eV": -2.2, "lower_mark_eV": -6.2, "upper_mark_eV": -0.4}, "Cl 3p": {"electrons_per_atom": 5.2, "centre_eV": -3.41, "lower_mark_eV": -6.4, "upper_mark_eV": -1.0}}, "shares_within_0.3_eV_of_the_valence_band_top_percent": {"Se 4p": 94, "Cl 3p": 3, "B 2p": 3, "the rest": 1}, "shares_within_0.3_eV_of_the_conduction_band_bottom_percent": {"B 2p": 81, "Cl 3p": 9, "Se 4p": 4, "the rest": 6}, "shares_of_the_highest_filled_state_percent": {"Se 4p": 97, "B 2p": 1, "Cl 3p": 1, "the rest": 1}, "shares_of_the_lowest_empty_state_percent": {"B 2p": 85, "Cl 3p": 9, "the rest": 6}}, "ground_state": {"method": "r²SCAN+rVV10", "program": "our DFT code", "energy_above_hull_meV_per_atom": 58, "magnetic_order": "none"}, "notes_on_the_results": {"notes": ["Part of B 2p lies far down, among the s bands, which pull its lower mark down to −14.6 eV, and can pull its centre too, which comes out at −5.95 eV, so neither is given as a value.", "The remaining notes are on the crystal's structure and ground state.", "The crystal's relaxation moved far from the starting structure.", "Another structure of this formula, one built by analogy with a form of GaSeCl, in space group Pnnm, whose strongest bonds, judged by their lengths, form layers, lies 56 meV per atom below the crystal."]}, "run_times": {"this_property": ["Our DFT code, r²SCAN+rVV10 single point with density of states (6 atoms, 256 k-points, 2,592-point k-mesh for the density of states): 26 s on 16 vCPUs (Intel Xeon)."]}}